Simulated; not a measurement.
{"formula": "HgZnTe2", "space_group": "Pmn2_1", "property": "dielectric response", "method": {"name": "r²SCAN perturbation theory for the field, and r²SCAN+rVV10 finite displacements for the vibrations, at 0 K", "program": "dft", "known_error": "In our tests against measurements, in r²SCAN, electronic permittivities of main-group and closed-shell compounds were typically 4% too high (65 crystals), and static ones under 20 were 4% off (85, mostly measured at room temperature)."}, "notes": ["In our tests on crystals that have gaps under 1.5 eV and no Pb or Bi, the electronic permittivity was up to 40% off.", "The indices and the reflectance, at normal incidence, hold well below the gap and above the vibrations, and the polarisability is by Clausius and Mossotti's relation. A single permittivity is a mean over directions, and the single index and the reflectance follow from the mean electronic permittivity. The principal indices are listed lowest first, and the birefringence is their spread.", "Tensors have x along a and y in the plane of a and b, and a Born tensor is that of the atom at its site's listed position, with a row for each direction of the field. An element's sites are numbered in the structure's order.", "The listed frequencies are harmonic, at Γ and transverse, with each degenerate set given once. Stability away from Γ wasn't calculated.", "The static permittivity is for a cell that keeps its shape, so it leaves out any part from a piezoelectric strain.", "The remaining notes are on the crystal's structure and ground state.", "The ground state's two gaps alone don't show whether spin–orbit coupling has inverted the bands.", "With spin–orbit coupling a gap in r²SCAN+rVV10 is usually too narrow, unless the bands are inverted, so it needn't be nearer the real one than the gap without."], "caution": "Some of these results are doubtful; see the notes after them.", "structure": {"cell": {"a": 4.439, "b": 8.916, "c": 6.302}, "sites": [["Hg", "2a", 0, 0.1388, 0], ["Zn", "2a", 0, 0.6185, -0.0003], ["Te", "2a", 0, 0.3907, 0.2679], ["Te", "2a", 0, 0.8652, 0.2264]], "relaxed_in": "r²SCAN+rVV10", "starting_structure": "a calculated one from the Alexandria database"}, "values": {"static_permittivity": 15.5, "electronic_permittivity": 10.4, "ionic_permittivity": 5.07, "refractive_index": 3.23, "principal_refractive_indices": [3.196, 3.236, 3.263], "birefringence": 0.067, "reflectance_below_the_gap": 0.278, "electronic_polarisability_Å3_per_formula_unit": 22.6, "static_permittivity_tensor": [[16.0, 0, 0], [0, 15.3, 0], [0, 0, 15.3]], "electronic_permittivity_tensor": [[10.5, 0, 0], [0, 10.6, 0], [0, 0, 10.2]], "born_charges_e": [{"site": "Hg", "mean": 2.74, "tensor": [[2.8, 0, 0], [0, 2.75, 0.12], [0, -0.21, 2.68]]}, {"site": "Zn", "mean": 2.13, "tensor": [[2.08, 0, 0], [0, 2.18, -0.12], [0, 0.29, 2.13]]}, {"site": "Te1", "mean": -2.37, "tensor": [[-2.35, 0, 0], [0, -2.33, 0.03], [0, 0.13, -2.42]]}, {"site": "Te2", "mean": -2.51, "tensor": [[-2.52, 0, 0], [0, -2.6, -0.07], [0, -0.09, -2.39]]}], "infrared_active_frequencies_cm-1": [23, 32, 44, 53, 85, 97, 119, 126, 130, 131, 132, 138, 171, 172, 174, 181, 182], "permittivity_that_each_adds": [0.26, 0.52, 0.16, 0.28, 0.34, 0.07, 0.85, 0.24, 0.21, 0.0, 0.74, 0.06, 0.47, 0.49, 0.04, 0.04, 0.31], "other_optical_frequencies_cm-1": [17, 48, 130, 168], "highest_polar_longitudinal_frequency_cm-1": 193}, "ground_state": {"method": "r²SCAN+rVV10", "program": "dft", "energy_above_hull_meV_per_atom": 8, "magnetic_order": "none"}, "notes_on_the_results": {"notes": ["The least direct gap is only 0.50 eV in r²SCAN+rVV10, whose gaps are usually too narrow, so the electronic permittivity and the figures that grow with it may be too large. In our tests r²SCAN's ε∞ was 7% above measurement in GaAs, but 29% in Cu₂O, whose band edge has d states.", "Of the 5.07 that the ions add to the mean permittivity, 0.85 comes from the vibration at 119 cm⁻¹ (kinetic energy 70% Te and 29% Hg), 0.74 from that at 132 cm⁻¹ (71% Te and 21% Hg) and 0.52 from that at 32 cm⁻¹ (45% Te, 32% Hg and 23% Zn). The lowest vibration that adds 0.1 or more is at 23 cm⁻¹ (70% Hg and 24% Te), and adds 0.26. The polar vibrations' mean frequency, weighted by what each adds and taken over inverse squares, is 60 cm⁻¹.", "The lowest optical vibration's kinetic energy is 76% Hg and 24% Te, and the highest one's 61% Zn and 39% Te.", "The lowest frequency is too near zero to tell whether the crystal would distort, since for such a vibration a real one under 20 cm⁻¹ can't be told from an imaginary one.", "Spin–orbit coupling may invert the bands, and these values, which leave it out, could then be far off.", "The remaining notes are on the crystal's structure and ground state.", "Another structure of this formula, one built by analogy in space group I-42d, lies 6 meV per atom below the crystal.", "In r²SCAN+rVV10, a gap as narrow as this crystal's is often half the real one, or less."]}, "run_times": {"this_property": ["r²SCAN+rVV10 finite-difference Γ-point phonons with their ground state (8 atoms, 144 k-points): 79 s on 16 vCPUs (AMD EPYC).", "r²SCAN DFPT permittivity and Born charges with their ground state (8 atoms, 144 k-points, further k-points of its own for the field's response): 94 s on 16 vCPUs (AMD EPYC).", "Together these used 46 vCPU-minutes."]}}